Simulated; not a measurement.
{"formula": "NiZnSn", "space_group": "F-43m", "property": "vacancy", "of": {"defect": "Sn vacancy", "charge": 0}, "method": {"name": "r²SCAN supercell, relaxed in a fixed cell", "program": "dft", "known_error": "In 25 pure metals the vacancy's energy was 0.3 eV from the measured one on average and up to 1.1 eV off; no alloy or metallic compound was checked, and of magnetic compounds only two oxides, whose O vacancies were 0.3 and 0.9 eV too high."}, "notes": ["It is in a supercell of 48 atoms that repeats every 10.2 Å.", "In the compound the chemical potential of Sn is at most its element's, and wherever it is lower, the vacancy costs less by as much.", "The values leave out spin–orbit coupling."], "caution": "Some of these results are doubtful; see the notes after them.", "structure": {"cell": {"a": 5.88}, "sites": [["Ni", "4a", 0, 0, 0], ["Zn", "4c", 0.25, 0.25, 0.25], ["Sn", "4d", 0.75, 0.75, 0.75]], "relaxed_in": "r²SCAN", "starting_structure": "a calculated one from the Open Quantum Materials Database"}, "values": {"formation_energy_with_its_atom_put_in_its_element_eV": 2.68, "the_same_with_no_atom_moved_eV": 2.83, "element_as": "grey Sn (space group Fd-3m)", "change_of_net_moment_muB": 0.0}, "ground_state": {"method": "r²SCAN", "program": "dft", "energy_above_hull_meV_per_atom": 36, "magnetic_order": "none"}, "notes_on_the_results": {"notes": ["The energy with no atom moved is rough, since it adds the gain by relaxing as found on the relaxation's coarser k-points.", "Relaxing moves the nearest atoms: 4 Ni by 0.96 Å inwards; 6 Zn by 0.08 Å outwards. The distances that shorten by 0.4 Å or more, to under 3.6 Å, are 6 Ni–Ni from 4.16 to 2.60 Å.", "The final run's finer k-points raised the vacancy's energy by 0.25 eV, which is included. One Zn lies 6.6 Å away, about as far as the supercell reaches, yet its bond to one Sn, which is 4.2 Å from the defect, goes from 2.94 to 3.04 Å. So the distortion may be that of the defect and its copies together, and a lone one's may differ. A learned potential (PET-OMat) gave DFT its first guess. It also pushed the atoms around this vacancy to look for other minima, and the lowest that it reached in that way led DFT to the form that counts. Such a search can miss a still lower one. Also relaxed: the same site from its first guess, 0.05 eV higher (its largest move is Ni's 0.12 Å)."]}, "run_times": {"this_property": ["The learned potential PET-OMat, relaxations of a supercell with a vacancy (47 atoms, 1 defect position): 22 s on 16 vCPUs (AMD EPYC).", "r²SCAN relaxation in a fixed cell, 3 runs (3×3×3 k-mesh): from 13 s (47 atoms, 3 steps) to 25 s (47 atoms, 4 steps) on 16 vCPUs, summing to 57 s.", "r²SCAN single point, 6 runs (47 atoms): from 20 s to 37 s (both of those: 3×3×3 k-mesh, spin-polarised) on 16 vCPUs, summing to 2.9 min.", "r²SCAN single point, 3 runs: from 4 s (3 atoms, 432 k-points) to 77 s (47 atoms, 3×3×3 k-mesh) on 4 vCPUs (Intel Xeon), summing to 89 s.", "Together these used 73 vCPU-minutes.", "Its runs, timed or not, include those on the perfect crystal, but not any shared ones behind its element's energy."]}}